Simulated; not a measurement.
{"formula": "Ag2SbF8", "space_group": "C2/m", "property": "band gap", "method": {"name": "HSE06, without phonons or spin–orbit coupling", "program": "dft", "known_error": "In our tests HSE06 and r²SCAN disagreed on which magnets are half-metals, as on Co₂MnSi and Co₂FeSi, and we have no test of one spin's gap against measurement."}, "notes": ["HSE06 exaggerates a metal's splitting of the spins, and can make a half-metal of one that really has no such gap, or no moments.", "The calculation keeps the crystal's symmetry, so it could miss a gap that needs orbitals or charges to order, or atoms to pair.", "The remaining notes are on the crystal's structure and ground state.", "Without a U, r²SCAN+rVV10 can turn an insulating oxide or halide with moments into a metal.", "r²SCAN+rVV10 can give a metal moments that are too large, or that the real one lacks, and can choose the wrong order."], "caution": "The crystal's structure or ground state is in some doubt; see the notes after the results.", "values": {"band_gap_eV": 0.0, "gap_of_one_spin_eV": 3.76, "sizes_of_the_largest_moments_within_atomic_spheres_μB": {"Ag": 0.32, "F": 0.16}}, "structure": {"cell": {"a": 9.523, "b": 7.662, "c": 4.438, "beta": 106}, "sites": [["Ag", "4i", 0.3622, 0, 0.6742], ["Sb", "2a", 0, 0, 0], ["F", "4i", 0.1228, 0, 0.7312], ["F", "4i", 0.3927, 0, 0.1966], ["F", "8j", 0.1213, 0.1766, 0.2379]], "relaxed_in": "r²SCAN+rVV10", "starting_structure": "a calculated one from the Alexandria database"}, "ground_state": {"method": "r²SCAN+rVV10", "program": "dft", "energy_above_hull_meV_per_atom": 43, "band_gap_eV": 0.0, "band_gap_with_spin_orbit_eV": 0.0, "magnetic_order": "ferromagnetic", "kind_of_order_is_decided_in_this_method": false}, "notes_on_the_results": {"notes": ["It is a half-metal in HSE06: the majority spin has a gap of 3.76 eV, with the Fermi level about 1.2 eV above the gap's lower edge.", "In r²SCAN+rVV10 it is a half-metal too.", "The remaining notes are on the crystal's structure and ground state.", "The magnetic order is undecided, since the lowest states are too close to rank with confidence.", "The ground state's Fermi level lies about 0.5 eV below a gap of about 1.5 eV, with 1 hole between them for every 11 atoms."]}, "run_times": {"this_property": ["HSE06 single point with band energies, 2 runs (11 atoms, 108 k-points, bands at 4 k-points, spin-polarised): 4.1 to 4.6 min each on 16 vCPUs (AMD EPYC).", "PBEsol+U single point, 2 runs (11 atoms, 18 k-points, spin-polarised): 8 s each on 4 vCPUs (AMD EPYC).", "PBEsol+U search for the lowest filling of the orbitals (11 atoms, 18 k-points, spin-polarised, light settings): 17 s on 4 vCPUs (AMD EPYC).", "Together these used 2.4 vCPU-hours."]}}